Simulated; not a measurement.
{"material": "amorphous SiO₂/largely crystalline HfO₂ with an oxide layer of 75% Na and 25% Sn", "family": "dipole layers between amorphous silica and largely crystalline hafnia", "design": {"dopant": "Sn", "codopant": "Na", "share": 75}, "added_cations_1e14_per_cm2": {"Na": 5.44, "Sn": 1.81}, "method": "Learned potentials made this structure. NEP89 quenched the two films, and PET-MAD relaxed them, and then, with every mass set to 25 u, melted the middle of the stack at 5000 K, held it at 3200 K for 4.5 ps, cooled it to 1400 K in 9 ps and then to 100 K, and relaxed it. r²SCAN at 500 eV (PAW, Γ point, dipole correction) then relaxed it for up to 12 steps, towards 0.12 eV/Å. Atoms tagged 0 stayed where the potentials put them, and those tagged 2 moved as one body. The undoped stacks' and crystalline oxides' values were calculated beforehand in the DFT code, with the same PAW files. A threshold shift is the vacuum step of a blank, which is the same stack with a layer of HfO₂, less this stack's.", "check_against_measurements": "This method missed its check: for six elements, differences between mean shifts were 0.32 V off, where 0.25 was allowed and predicting no change gives 0.44. That supports a large change's direction, and not its size. The other quantities are unchecked. No measured shift was compared for Na. No measured shift was compared for Sn.", "limits": "There is no silicon channel, gate metal or fixed charge, and the layer was put at the interface by hand. The potentials have no explicit long-range electrostatics. PET-MAD's energies favour large dipoles more than r²SCAN's do, so it probably exaggerates differences between layers. The slab's free faces can set its gap. The melt's height is fixed by an assumed volume for each oxide, which the added thickness mostly repeats.", "note": "This is one small glass. Its step scatters from glass to glass by 0.6 to 1.2 V, depending on the layer, so only the mean of many is a prediction. A state's shares are as the DFT code divides it among the atoms, and another division would give other shares.", "zero_of_the_shifts": "The blank only adds HfO₂ to HfO₂, which should shift nothing, yet its vacuum step lies 0.26 ± 0.05 V from that of the stack with no layer, for an unknown cause. So the zero of these shifts is unsure by about that much, and those from the blank were mostly more negative than the measured ones.", "threshold_shift_of_all_cells_V": {"mean": -1.238, "standard_error": 0.077, "cells": 121, "mean_from_the_stack_with_no_layer": -0.966}, "r2SCAN": {"vacuum_step_hafnia_less_silica_eV": -0.252, "slab_gap_eV": 3.721, "highest_filled_state_shares": {"O": 0.95, "Si": 0.0, "Hf": 0.05, "Sn": 0.0, "Na": 0.0}, "lowest_empty_state_shares": {"O": 0.58, "Si": 0.04, "Hf": 0.06, "Sn": 0.18, "Na": 0.15}, "threshold_shift_V": -0.775, "largest_force_left_eV_per_angstrom": 0.091, "dopants": {"Na": {"effective_coordination_number": 3.97, "oxygen_bond_angstrom": 2.379, "share_of_its_oxygens_on_Si": 0.5, "share_of_its_oxygens_on_Hf": 0.46}, "Sn": {"effective_coordination_number": 4.91, "oxygen_bond_angstrom": 2.003, "share_of_its_oxygens_on_Si": 0.56, "share_of_its_oxygens_on_Hf": 0.33}}, "Si_O_Si_bridges": 45, "oxygens_on_one_Si": 6, "O_O_bonds": 0}, "structure_from_the_learned_potentials": {"cell_angstrom": [10.5, 10.5, 29.0], "elements": "O Si O Si O O O O O O Si O Si O O O O Si O Si O O O Si O O Si O O O O Si Si Si O O Si O Si O O O O O O O Si Si Si O Si O Si Si O Si O O O O Si O Si Si O O O O O O Si O O Hf O O O O O O O Hf O O Hf O O Hf Hf Hf Hf O O O O O Hf O O O O O Hf O Hf Hf Hf O Hf O Hf Hf O O O Hf O Hf Hf O O O O Hf O O O O O O Hf O O Hf O O Hf O O Hf Hf O O O Sn O O O Sn O Na Na Na Na O O Na O Na", "tags": "100011000101101101011011100110011111000111001110001001111000010000000100112112122211122211122211212112212121122112112112212212222112221121122211111111111111111", "positions_angstrom": [[1.188, 3.267, 10.409], [8.499, 0.38, 6.682], [6.005, 5.307, 8.274], [9.253, 5.872, 7.217], [6.451, 2.05, 12.287], [6.894, 3.715, 10.251], [2.183, 1.842, 8.463], [8.112, 10.235, 8.125], [0.698, 2.908, 6.542], [7.303, 7.266, 10.663], [9.8, 2.844, 7.39], [9.221, 5.412, 10.623], [0.974, 1.904, 9.569], [5.594, 0.103, 7.656], [1.637, 2.032, 12.726], [0.528, 10.426, 13.19], [1.512, 9.627, 8.132], [7.265, 0.79, 11.571], [10.091, 1.973, 8.726], [8.792, 6.897, 10.081], [4.345, 4.091, 9.985], [7.318, 10.379, 5.67], [6.887, 1.002, 9.99], [4.032, 4.823, 11.428], [6.782, 9.799, 11.965], [7.854, 5.862, 6.385], [1.434, 7.113, 6.368], [9.149, 8.866, 13.238], [2.855, 8.616, 10.038], [1.994, 0.681, 6.102], [9.397, 4.352, 7.756], [10.07, 7.822, 12.383], [1.613, 0.505, 12.172], [1.454, 3.45, 11.993], [9.402, 6.439, 12.978], [5.058, 7.988, 11.911], [5.011, 2.874, 6.467], [5.503, 6.865, 6.167], [4.252, 7.87, 6.175], [5.98, 9.136, 9.607], [1.143, 7.824, 12.455], [1.165, 0.658, 10.586], [9.069, 6.907, 8.481], [4.816, 9.271, 5.459], [9.726, 8.002, 10.785], [3.324, 6.201, 11.242], [6.719, 3.638, 11.874], [2.5, 8.381, 8.523], [2.096, 2.129, 6.858], [8.59, 2.023, 6.66], [6.284, 8.481, 11.08], [5.71, 4.23, 5.886], [5.738, 3.947, 9.15], [9.349, 5.034, 12.203], [8.065, 4.126, 12.595], [9.4, 10.479, 13.37], [0.204, 4.237, 12.596], [1.685, 7.072, 7.987], [0.053, 6.23, 6.249], [9.991, 10.393, 6.376], [1.025, 9.971, 6.601], [5.41, 4.501, 12.3], [6.66, 10.376, 8.838], [6.28, 5.552, 6.673], [3.852, 8.416, 7.642], [5.303, 1.534, 5.585], [3.381, 3.003, 6.433], [5.571, 2.79, 8.012], [1.128, 8.597, 5.773], [3.001, 10.198, 12.252], [5.718, 0.02, 6.033], [2.946, 6.941, 5.682], [4.794, 0.004, 19.881], [4.726, 9.513, 18.066], [6.441, 9.199, 21.721], [2.089, 8.684, 16.318], [1.036, 7.756, 19.597], [6.439, 3.952, 21.722], [8.214, 5.258, 19.923], [8.192, 3.626, 23.533], [8.191, 8.878, 23.534], [4.689, 5.067, 22.016], [4.975, 9.24, 16.015], [1.12, 5.272, 19.919], [9.991, 1.452, 19.41], [9.94, 9.2, 21.718], [1.198, 1.184, 23.481], [8.19, 10.315, 22.008], [1.341, 9.222, 18.265], [2.935, 1.491, 19.393], [2.546, 6.759, 15.75], [9.943, 1.226, 21.527], [4.692, 1.184, 23.48], [2.937, 3.954, 21.723], [2.962, 1.052, 14.948], [10.057, 0.085, 17.922], [4.691, 10.314, 22.009], [4.634, 5.6, 19.847], [1.188, 3.624, 23.541], [6.625, 0.083, 17.848], [6.402, 5.399, 17.68], [6.44, 6.477, 21.531], [2.94, 7.73, 23.113], [10.13, 8.093, 17.581], [2.94, 2.477, 23.108], [6.559, 6.363, 19.428], [9.94, 2.48, 23.109], [7.857, 8.302, 16.383], [8.393, 9.264, 18.122], [1.186, 8.877, 23.535], [1.19, 5.065, 22.016], [9.939, 6.442, 19.316], [7.767, 5.916, 15.413], [2.943, 1.23, 21.521], [3.266, 8.316, 18.746], [2.726, 6.466, 19.42], [4.686, 3.624, 23.537], [9.464, 6.778, 16.028], [6.228, 6.813, 16.282], [9.943, 3.949, 21.722], [8.183, 1.187, 23.478], [8.241, 2.4, 18.937], [1.196, 6.437, 23.485], [1.189, 10.316, 22.008], [9.642, 5.56, 17.539], [2.945, 6.48, 21.529], [2.939, 9.205, 21.726], [9.94, 6.476, 21.531], [8.192, 6.436, 23.486], [5.901, 7.868, 18.189], [6.522, 1.407, 19.389], [6.438, 1.227, 21.522], [4.691, 8.874, 23.534], [6.441, 7.728, 23.113], [2.599, 5.872, 17.526], [4.752, 2.414, 18.959], [9.94, 7.732, 23.11], [8.245, 7.736, 19.382], [4.502, 6.142, 15.593], [6.438, 2.479, 23.106], [8.192, 5.066, 22.013], [4.69, 6.434, 23.49], [1.262, 0.021, 19.908], [8.227, 0.01, 19.904], [3.319, 9.7, 14.998], [3.235, 7.987, 14.023], [2.95, 3.973, 12.303], [1.214, 2.429, 19.017], [3.062, 8.044, 11.972], [0.719, 6.318, 15.197], [7.024, 10.228, 15.423], [8.114, 4.02, 17.393], [4.389, 4.348, 17.706], [4.056, 2.359, 13.555], [2.954, 0.222, 17.857], [8.81, 0.816, 12.042], [3.656, 0.222, 9.664], [8.966, 0.605, 14.737], [0.657, 1.228, 15.382]]}, "structure_after_r2SCAN": {"cell_angstrom": [10.5, 10.5, 29.0], "elements": "O Si O Si O O O O O O Si O Si O O O O Si O Si O O O Si O O Si O O O O Si Si Si O O Si O Si O O O O O O O Si Si Si O Si O Si Si O Si O O O O Si O Si Si O O O O O O Si O O Hf O O O O O O O Hf O O Hf O O Hf Hf Hf Hf O O O O O Hf O O O O O Hf O Hf Hf Hf O Hf O Hf Hf O O O Hf O Hf Hf O O O O Hf O O O O O O Hf O O Hf O O Hf O O Hf Hf O O O Sn O O O Sn O Na Na Na Na O O Na O Na", "tags": "100011000101101101011011100110011111000111001110001001111000010000000100112112122211122211122211212112212121122112112112212212222112221121122211111111111111111", "positions_angstrom": [[1.261, 3.262, 10.425], [8.499, 0.38, 6.682], [6.005, 5.307, 8.274], [9.253, 5.872, 7.217], [6.448, 2.13, 12.264], [6.922, 3.741, 10.226], [2.183, 1.842, 8.463], [8.112, 10.235, 8.125], [0.698, 2.908, 6.542], [7.571, 7.408, 10.749], [9.8, 2.844, 7.39], [9.309, 5.391, 10.648], [0.984, 1.912, 9.578], [5.594, 0.103, 7.656], [1.915, 1.998, 12.661], [0.542, 10.544, 13.143], [1.512, 9.627, 8.132], [7.234, 0.852, 11.563], [10.091, 1.973, 8.726], [8.975, 6.894, 10.099], [4.35, 4.066, 9.99], [7.318, 10.379, 5.67], [6.836, 1.018, 9.98], [4.051, 4.866, 11.406], [6.745, 9.866, 11.975], [7.854, 5.862, 6.385], [1.434, 7.113, 6.368], [9.2, 8.897, 13.012], [2.867, 8.605, 10.033], [1.994, 0.681, 6.102], [9.397, 4.352, 7.756], [10.259, 7.835, 12.368], [1.703, 0.474, 12.144], [1.547, 3.429, 12.017], [9.672, 6.421, 12.998], [5.186, 7.872, 11.807], [5.011, 2.874, 6.467], [5.503, 6.865, 6.167], [4.252, 7.87, 6.175], [6.075, 9.091, 9.588], [1.299, 8.001, 12.667], [1.161, 0.659, 10.584], [9.069, 6.907, 8.481], [4.816, 9.271, 5.459], [10.089, 7.867, 10.736], [3.316, 6.223, 11.145], [6.739, 3.716, 11.854], [2.5, 8.381, 8.523], [2.096, 2.129, 6.858], [8.59, 2.023, 6.66], [6.406, 8.501, 11.08], [5.71, 4.23, 5.886], [5.738, 3.947, 9.15], [9.437, 5.013, 12.232], [8.07, 4.216, 12.59], [9.423, 10.504, 13.269], [0.208, 4.078, 12.609], [1.685, 7.072, 7.987], [0.053, 6.23, 6.249], [9.991, 10.393, 6.376], [1.025, 9.971, 6.601], [5.461, 4.636, 12.232], [6.66, 10.376, 8.838], [6.28, 5.552, 6.673], [3.852, 8.416, 7.642], [5.303, 1.534, 5.585], [3.381, 3.003, 6.433], [5.571, 2.79, 8.012], [1.128, 8.597, 5.773], [3.092, 10.177, 12.14], [5.718, 0.02, 6.033], [2.946, 6.941, 5.682], [5.468, -0.796, 19.784], [5.404, 8.706, 17.994], [7.128, 8.393, 21.624], [2.63, 7.935, 16.333], [1.721, 6.933, 19.561], [7.125, 3.146, 21.625], [8.892, 4.451, 19.812], [8.878, 2.82, 23.436], [8.877, 8.071, 23.436], [5.375, 4.26, 21.918], [5.435, 8.854, 15.966], [1.822, 4.462, 19.796], [10.664, 0.652, 19.32], [10.626, 8.394, 21.62], [1.884, 0.378, 23.383], [8.876, 9.509, 21.91], [1.986, 8.409, 18.26], [3.602, 0.696, 19.303], [3.297, 6.147, 15.588], [10.629, 0.419, 21.429], [5.378, 0.378, 23.383], [3.624, 3.147, 21.626], [2.986, 0.535, 14.971], [10.704, -0.697, 17.789], [5.378, 9.508, 21.911], [5.318, 4.784, 19.734], [1.875, 2.818, 23.443], [7.309, -0.752, 17.786], [7.099, 4.556, 17.553], [7.127, 5.67, 21.434], [3.626, 6.924, 23.015], [10.783, 7.279, 17.566], [3.626, 1.671, 23.01], [7.24, 5.542, 19.31], [10.627, 1.673, 23.011], [8.558, 7.506, 16.24], [9.038, 8.461, 18.038], [1.872, 8.071, 23.437], [1.876, 4.258, 21.918], [10.622, 5.622, 19.238], [8.612, 5.054, 15.33], [3.629, 0.424, 21.423], [3.936, 7.535, 18.705], [3.42, 5.659, 19.306], [5.372, 2.818, 23.439], [10.262, 5.978, 15.971], [7.039, 5.96, 16.15], [10.63, 3.143, 21.624], [8.87, 0.381, 23.38], [8.916, 1.586, 18.828], [1.883, 5.63, 23.387], [1.875, 9.51, 21.91], [10.421, 4.727, 17.447], [3.631, 5.674, 21.431], [3.625, 8.398, 21.628], [10.626, 5.67, 21.433], [8.878, 5.63, 23.389], [6.574, 7.04, 17.999], [7.203, 0.601, 19.3], [7.125, 0.42, 21.424], [5.378, 8.067, 23.436], [7.128, 6.922, 23.015], [3.386, 5.201, 17.343], [5.425, 1.595, 18.869], [10.627, 6.926, 23.012], [8.884, 6.919, 19.278], [5.275, 5.642, 15.322], [7.125, 1.672, 23.008], [8.878, 4.26, 21.916], [5.377, 5.627, 23.393], [1.912, -0.758, 19.824], [8.926, -0.8, 19.804], [3.667, 9.295, 15.234], [3.611, 7.732, 13.973], [2.988, 4.074, 12.355], [1.881, 1.622, 18.921], [3.194, 8.037, 11.98], [1.497, 5.568, 15.06], [7.499, 9.432, 15.301], [8.841, 3.198, 17.205], [5.088, 3.528, 17.675], [4.008, 1.989, 13.606], [3.596, -0.573, 17.763], [8.793, 0.885, 11.992], [3.657, 0.223, 9.749], [8.982, 0.467, 14.698], [0.723, 0.515, 15.588]]}, "run_times": ["melt and quench of 2 cells with the learned potential PET-MAD, 64 runs (159 atoms): 3,221 to 5,228 s each on 4 vCPUs (AMD EPYC, Intel Xeon).", "r²SCAN relaxation, 124 runs (159 atoms): 97 to 925 s each on 16 vCPUs (AMD EPYC, Intel Xeon).", "HSE06 single point, 4 runs (159 atoms): 355 to 766 s each on 16 vCPUs (AMD EPYC, Intel Xeon)."]}